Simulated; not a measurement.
{"formula": "Eu2ZnGe2OS6", "space_group": "P-42_1m", "property": "the gap and the moments in a hybrid functional", "method": {"name": "a hybrid functional, starting from the crystal as relaxed in r²SCAN", "program": "our DFT code", "settings": {"hybrid": "PBE0"}, "run_in": "PBE0", "as_run": ["Our DFT code calculated the crystal as relaxed in r²SCAN, with no atom moved and in its magnetic order, in PBE0, which has 25% exact exchange at every range, with the rest of exchange and correlation from PBE."], "in_general": "Bands and any moments are made self-consistent in the hybrid from the ground state's magnetic order, with atoms held and without spin–orbit coupling. The less a crystal screens, the more exact exchange it needs. In our tests against 125 nonmagnetic solids' measured gaps, HSE06 was mostly nearer where PBE0 gave under 5 eV, which averaged 0.5 too wide. PBE0 was nearer above. Beyond 6.5 eV both fell short. Our DFT code gives the levels and the moments, and our own scripts find the band edges among them.", "caveats": ["With divalent europium a hybrid's gap can depend on the code. In HSE06, on the same structures of 18 such crystals, VASP's gap was 6 to about 75% narrower than that of our DFT code, with a median of 13%. The difference was mostly about 0.2 eV, so it matters most in narrow gaps. Our DFT code is probably nearer to HSE06's own result, since its all-electron and PAW gaps agreed within 3% in three such crystals, though no independent code has confirmed that."]}, "notes": ["Our DFT code calculated the crystal as relaxed in r²SCAN, with no atom moved and in its magnetic order, in PBE0, which has 25% exact exchange at every range, with the rest of exchange and correlation from PBE."], "values": {"band_gap_by_PBE0_in_eV": 2.59}, "structure": {"cell": {"a": 9.369, "c": 6.147}, "sites": [["Eu", "4e", 0.8429, 0.6571, 0.0008], ["Ge", "4e", 0.8726, 0.3726, 0.5791], ["Zn", "2b", 0.5, 0.5, 0.5], ["S", "8f", 0.6742, 0.4371, 0.7492], ["S", "4e", 0.8657, 0.3657, 0.2279], ["O", "2c", 0, 0.5, 0.7006]], "relaxed_in": "r²SCAN", "starting_structure": "a measured one from the Crystallography Open Database"}, "notes_on_the_results": {"notes": ["Band gap (PBE0): 2.59 eV, indirect, from a point near k = (0.31, 0.31, 0) to Γ. At their nearest, the two edges' k-points lie 0.29 Å⁻¹ apart. Both edges belong to the majority spin. The least direct gap within one spin is 2.64 eV, at Γ. r²SCAN's own gap is 0.15 eV, from Z to Γ, and its least direct gap within one spin is 0.17 eV. Here k is in the reciprocal axes of the conventional cell. With divalent europium this gap depends on the code: VASP's is usually narrower than our DFT code's.", "Moments in PBE0: Eu 6.86 (6.81 before) μB, with a net moment of 14.00 μB per formula unit."]}, "run_times": {"this_calculation": ["Our DFT code, PBE0 single point (24 atoms, 16 k-points, spin-polarised): 95 s on 16 vCPUs (AMD EPYC).", "Our DFT code, PBE0 single point with band energies, 2 runs (24 atoms, 16 k-points, spin-polarised): 2.3 min (bands at 2 k-points) and 3.5 min (bands at 3 k-points) on 16 vCPUs (AMD EPYC).", "Together these used 2.0 vCPU-hours."]}}